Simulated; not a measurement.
{"formula": "RbHoP4O12", "space_group": "P2_1/c", "property": "effective masses", "method": {"name": "r²SCAN without spin–orbit coupling or phonons, as the bare bands' conductivity masses, averaged over each edge's carriers at 300 K", "program": "Our DFT code and BoltzTraP2 26.3.1"}, "notes": ["A carrier's mass is the harmonic mean over directions.", "The distance to the next band is the least at one k-point, among the states within 0.1 eV of the edge.", "A density-of-states mass gives the effective density of states at 300 K, and can lie under the conductivity mass where a band isn't parabolic.", "Real 4f levels, which are left out, can lie within the gap, and then take the place of a band edge.", "Values are capped at 50 mₑ. A heavier mass is only rough, and the interpolation's noise can make it far too light.", "Coordinates of k are in the reciprocal axes of the conventional cell.", "The remaining notes are on the crystal's structure and ground state.", "Ho is calculated as trivalent, with its 4f electrons held in the core, so their moment and levels are left out. Its PAW file is pslibrary's, regenerated with an added f projector that was set by agreement with VASP.", "The gap in r²SCAN is usually too narrow, but the 4f levels that are left out, above all Pr's and Tb's, can really lie inside a wide gap, and make the real one narrower still."], "caution": "Some of these results are doubtful; see the notes after them.", "values": {"electron_mass_mₑ": 0.54, "electron_masses_by_direction_mₑ": {"at 14° from the normal to the ab plane": 0.52, "along b": 0.53, "at 14° from a": 0.56}, "electron_density_of_states_mass_mₑ": 0.53, "effective_density_of_conduction_states_at_300_K_per_cm3": 9.6e+18, "conduction_bottom_at": "Γ", "distance_to_the_next_conduction_band_eV": 0.8, "hole_mass_mₑ": 34, "hole_masses_by_direction_mₑ": {"at 5° from a": 21, "along b": 34, "at 5° from the normal to the ab plane": "over 50"}, "hole_density_of_states_mass_mₑ": 19, "effective_density_of_valence_states_at_300_K_per_cm3": 2.1e+21, "valence_top_at": "near k = (0.19, 0.07, 0.3)", "distance_to_the_next_valence_band_eV": 0.0}, "structure": {"cell": {"a": 10.255, "b": 8.845, "c": 12.734, "beta": 124.32}, "sites": [["Rb", "4e", 0.2348, 0.0639, 0.043], ["Ho", "4e", 0.3158, 0.7277, 0.8174], ["P", "4e", 0.0248, 0.0244, 0.2792], ["P", "4e", 0.1983, 0.611, 0.0241], ["P", "4e", 0.3259, 0.1712, 0.3669], ["P", "4e", 0.3894, 0.0927, 0.742], ["O", "4e", 0.037, 0.5494, 0.9002], ["O", "4e", 0.0725, 0.5864, 0.7182], ["O", "4e", 0.1344, 0.5933, 0.3024], ["O", "4e", 0.1551, 0.1566, 0.3439], ["O", "4e", 0.1627, 0.7129, 0.098], ["O", "4e", 0.2677, 0.0477, 0.5965], ["O", "4e", 0.2793, 0.2096, 0.7552], ["O", "4e", 0.2981, 0.6695, 0.9826], ["O", "4e", 0.3708, 0.0275, 0.3346], ["O", "4e", 0.4249, 0.5411, 0.3248], ["O", "4e", 0.4302, 0.2434, 0.4933], ["O", "4e", 0.4767, 0.6782, 0.7435]], "relaxed_in": "r²SCAN", "starting_structure": "a calculated one from the Materials Project"}, "ground_state": {"method": "r²SCAN", "program": "our DFT code", "energy_above_hull_meV_per_atom": 0, "magnetic_order_without_4f_moments": "none"}, "notes_on_the_results": {"notes": ["Holes, whose edge lies at a point near k = (0.19, 0.07, 0.3): 20.6 mₑ at 5° from a, 34.5 along b and 100 at 5° from the normal to the ab plane, with a harmonic mean of 34.5. Their density-of-states mass, with all bands and valleys, is 18.9 mₑ. At the edge's own wavevector, the next band lies 0.05 eV lower. Among the states within 0.1 eV of the edge, that vertical distance falls to zero."], "on_the_method": {"known_error": "We have no test on bands as narrow as its holes', whose masses depend strongly on the functional, and whose real carriers often hop as small polarons."}}, "run_times": {"this_property": ["Our DFT code, r²SCAN single point with band energies, 6 runs (72 atoms, 18 k-points): from 14 s (bands at 1 k-point) to 2.5 min (bands at 320 k-points) on 16 vCPUs (AMD EPYC), summing to 8.4 min.", "BoltzTraP2, band interpolation and Boltzmann transport (72 atoms, 17 bands, 224 irreducible k-points): 5 s on 4 vCPUs (AMD EPYC).", "Together these used 2.3 vCPU-hours."]}}